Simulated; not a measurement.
{"formula": "NiSiF6", "space_group": "R-3", "property": "magnetic ground state among collinear orders", "method": {"name": "r²SCAN+U (U = 2.4 eV on Ni)", "program": "dft", "known_error": "On oxides and halides with a U in our tests, it told rightly whether a magnet has a net moment or is an antiferromagnet in 158 of 184, missed measured ordered moments by 0.3 μB on average, and gave an order to 10 of 11 that really have none. Its competing phases and elements may have used one too. Put on one zero, their energies agreed within 0.13 meV per atom in nine of ten, but about one magnetic run in fifty ended in another state."}, "notes": ["The moments are spins alone, and a site's is that within a sphere whose radius is about 0.4 of its atom's shortest bond.", "In our tests on five chlorides and bromides, the gap in r²SCAN with a U was up to 1.5 eV too narrow. We have tested no fluoride, whose gap may be several eV too narrow."], "caution": "Some of these results are doubtful; see the notes after them.", "structure": {"cell": {"a": 4.828, "c": 12.817}, "sites": [["Ni", "3a", 0, 0, 0], ["Si", "3b", 0, 0, 0.5], ["F", "18f", 0.0329, 0.397, 0.2428]], "relaxed_in": "r²SCAN+U (U = 2.4 eV on Ni)", "starting_structure": "a calculated one from the Alexandria database"}, "values": {"magnetic_order": "ferromagnetic", "kind_of_order_is_decided_in_this_method": false, "net_moment_μB_per_formula_unit": 2.0, "magnetisation_T": 0.27, "site_moments_μB": {"Ni": 1.78}, "list_of_orders": [{"order": "spins opposed in none of the Ni–Ni pairs at 4.83 Å and all at 5.10 Å", "energy_meV_per_magnetic_atom": -0.2}, {"order": "spins opposed in 2/3 of the Ni–Ni pairs at 4.83 Å and 2/3 at 5.10 Å", "energy_meV_per_magnetic_atom": -0.1}, {"order": "parallel spins", "energy_meV_per_magnetic_atom": 0}, {"order": "spins opposed in 2/3 of the Ni–Ni pairs at 4.83 Å and 1/3 at 5.10 Å", "energy_meV_per_magnetic_atom": 0.0}]}, "ground_state": {"method": "r²SCAN+U", "program": "dft", "energy_above_hull_meV_per_atom": 0}, "notes_on_the_results": {"notes": ["By their coarse meshes of k-points, the list's energies can be several meV off.", "The lowest orders that were compared lie within 1 meV per magnetic atom of each other, so in this method the crystal would order only below about 10 K, if at all, unless other pairs of spins couple more strongly.", "The magnetic order is undecided, since the lowest states are too close to rank with confidence. One of them has opposed spins and no net moment, and the values are for another.", "No state is clearly lower than this one, of those found from five collinear starts. The list's distances and energies, per Ni, are from rougher runs with fewer k-points, on the structure relaxed from parallel spins. With the full k-points, and relaxed only where that promised a gain, the best other state lies 0.2 meV per Ni lower. That is so slight that parallel spins are shown by convention. The gap depends on the order: in r²SCAN+U and on the same k-points, another state, with opposed spins and no net moment, has a gap that is 0.18 eV wider. The list leaves out the state without moments, which lies at +3261."]}}